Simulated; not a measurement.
{"formula": "Ba2La2ZnW2O12", "space_group": "R-3", "property": "electric field gradients and quadrupole couplings", "method": {"name": "r²SCAN", "program": "dft", "known_error": "In our tests on 74 crystals, 83 quadrupole couplings of various elements lay typically 10% from the measured ones, and within 25% four times in five, though small ones can be far off."}, "notes": ["The gradients are for atoms at rest. Vzz is the tensor's principal value of largest size. A coupling is the size of eQVzz/h, for the isotope's tabulated quadrupole moment Q (Stone, IAEA, INDC(NDS)-0833, 2021). A site's number counts its element's sites in the structure's order.", "Spin–orbit coupling is left out, which can move the gradients at and beside W. In our tests it moved some heavy elements' by next to nothing, and Bi's in Bi₂Se₃ by over half.", "We haven't compared a gradient at W with measurement, so the known error doesn't cover it.", "The remaining notes are on the crystal's structure and ground state.", "In a wide-gap oxide of Ti, V, Nb, Ta, Mo or W, the gap in r²SCAN is typically 0 to 15% below the measured edge of absorption, by our tests."], "caution": "Some of these results are doubtful; see the notes after them.", "values": {"sites": {"Ba": {"Vzz_1e21_V_per_m2": 5.0, "asymmetry": 0.0, "isotope": "137Ba", "quadrupole_coupling_size_MHz": 28.5, "highest_NQR_line_MHz": 14.3}, "La": {"Vzz_1e21_V_per_m2": 0.73, "asymmetry": 0.0, "Vzz_axis": "along c", "isotope": "139La", "quadrupole_coupling_size_MHz": 3.64, "highest_NQR_line_MHz": 0.781}, "Zn": {"Vzz_1e21_V_per_m2": 2.85, "asymmetry": 0.0, "isotope": "67Zn", "quadrupole_coupling_size_MHz": 8.41, "highest_NQR_line_MHz": 2.52}, "W": {"Vzz_1e21_V_per_m2": 13.4, "asymmetry": 0.0}, "O1": {"Vzz_1e21_V_per_m2": -1.59, "asymmetry": 0.87, "isotope": "17O", "quadrupole_coupling_size_MHz": 0.987, "highest_NQR_line_MHz": 0.266}, "O2": {"Vzz_1e21_V_per_m2": 3.89, "asymmetry": 0.33, "isotope": "17O", "quadrupole_coupling_size_MHz": 2.41, "highest_NQR_line_MHz": 0.707}}}, "structure": {"cell": {"a": 5.697, "c": 27.468}, "sites": [["Ba", "6c", 0, 0, 0.1337], ["La", "6c", 0, 0, 0.293], ["Zn", "3a", 0, 0, 0], ["W", "6c", 0, 0, 0.4184], ["O", "18f", 0.0084, 0.4662, 0.1175], ["O", "18f", 0.0282, 0.4478, 0.295]], "relaxed_in": "r²SCAN", "starting_structure": "a calculated one from the Open Quantum Materials Database"}, "ground_state": {"method": "r²SCAN", "program": "dft", "energy_above_hull_meV_per_atom": 4, "magnetic_order": "none"}, "notes_on_the_results": {"notes": ["Where the asymmetry is near 1, Vzz's sign and axis say little."]}, "run_times": {"this_property": ["r²SCAN single point with electric field gradients (19 atoms, 196 k-points): 8 s on 16 vCPUs (Intel Xeon)."]}}